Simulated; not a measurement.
{"formula": "Hf2V3Cr", "space_group": "R-3m", "property": "plasma frequency and Fermi velocity", "method": {"name": "r²SCAN", "program": "The DFT code and BoltzTraP2 26.3.1", "known_error": "In our tests on 28 metals, its plasma frequencies missed the measured ones by 13% in the median and were mostly too high, most of all in the magnets Fe and FeSn, at 1.7 and 2.6 times the measured."}, "notes": ["BoltzTraP2 interpolated the bands from 580 irreducible k-points. The sums over the Fermi surface are at 300 K, without spin–orbit coupling. The plasma frequency is Drude's, unscreened. All electrons are taken to have one mean free path λ, which isn't calculated. Correlations that make electrons heavier are left out.", "These are the figures of the magnetic order that is given, and can change much with that order.", "The remaining notes are on the crystal's structure and ground state.", "r²SCAN puts the magnetic metals Cr, Fe and Co too low in energy beside many of their compounds, so one that has been made can seem unstable, most of all where that element is among its competing phases.", "r²SCAN can give a metal moments that are too large, or that the real one lacks, and can choose the wrong order."], "values": {"plasma_frequency_eV": 3.11, "rms_fermi_velocity_1e5_m_per_s": 2.08, "resistivity_times_mean_free_path_1e-16_ohm_m2": 12.1, "lowest_plasma_frequency_eV": 3.03, "highest_plasma_frequency_eV": 3.14, "resistivity_times_mean_free_path_along_best_axis_1e-16_ohm_m2": 12.0, "resistivity_times_mean_free_path_along_worst_axis_1e-16_ohm_m2": 12.4, "spin_polarisation_of_current_percent": -6}, "structure": {"cell": {"a": 5.195, "c": 12.655}, "sites": [["Hf", "6c", 0, 0, 0.3752], ["V", "9d", 0.5, 0, 0.5], ["Cr", "3a", 0, 0, 0]], "relaxed_in": "r²SCAN", "starting_structure": "a calculated one from the Alexandria database"}, "ground_state": {"method": "r²SCAN", "program": "dft", "energy_above_hull_meV_per_atom": 10, "magnetic_order": "ferrimagnetic"}, "notes_on_the_results": {"notes": ["The plasma frequency is 3.14 eV in the ab plane and 3.03 along c, with a root mean square of 3.11.", "The resistivity times λ is 12.0 × 10⁻¹⁶ Ω m² in the ab plane and 12.4 along c, with a harmonic mean of 12.1.", "The mean plasma frequency is 2.13 eV for the majority spin and 2.26 eV for the minority spin, which add in squares. In these sums the two spins have 0.51 and 0.90 states per eV and atom, with root-mean-square velocities of 2.37 and 1.89 × 10⁵ m/s. With one relaxation time, the current's spin polarisation is 6%, in favour of the minority spin."]}, "run_times": {"this_property": ["r²SCAN single point with band energies, 5 runs (6 atoms, 1,024 k-points, spin-polarised): from 14 s (bands at 85 k-points) to 33 s (bands at 580 k-points) on 16 vCPUs (AMD EPYC), summing to 1.8 min.", "BoltzTraP2, band interpolation and Boltzmann transport, 3 runs (6 atoms): from 9 s (12 bands, 85 irreducible k-points) to 13 s (13 bands, 580 irreducible k-points) on 4 vCPUs (AMD EPYC), summing to 31 s.", "Together these used 30 vCPU-minutes."]}}